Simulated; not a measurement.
{"formula": "Au2HfAl", "space_group": "Fm-3m", "property": "surface energy and work function", "of": {"face": "(1 1 1)", "terminations": ["Al, with Au at 0.95 Å beneath it as cut", "Au, with Hf at 0.95 Å beneath it as cut"]}, "method": {"name": "r²SCAN on a slab", "program": "dft", "known_error": "In our r²SCAN tests, work functions were 0.2 eV too low on average and up to 0.7 (37 faces of 16 crystals), and five elements' mean surface energies within 21% of measurement; compounds' are untested."}, "notes": ["The surface stress is rough: in our test on one face of a metal, it went from 0.8 to 1.9 N/m with the mesh and the thickness.", "The cut breaks 21.4 Au–Al (2.85 Å), 16.0 Au–Au (3.29 Å), 16.0 Hf–Al (3.29 Å) and 10.7 Au–Hf (2.85 Å) bonds per nm², for the two new faces together.", "The slab's two sides differ, so its energy and stress are their means, and any pair of numbers is in the order of the terminations.", "The slab is bare and stoichiometric. A learned potential (PET-OMat) chose its cut and starting positions, from which r²SCAN relaxed it, with its middle held. A reconstruction may have been missed, and no other thickness was tried.", "The values leave out spin–orbit coupling."], "caution": "Some of these results are doubtful; see the notes after them.", "values": {"mean_surface_energy_J_per_m2": 1.27, "work_function_eV": [4.68, 4.73], "mean_tensile_surface_stress_averaged_over_directions_N_per_m": 3.0, "outer_atoms_move_out_from_slab_middle_A": [{"Al": -0.28}, {"Au": -0.35}]}, "structure": {"cell": {"a": 6.573}, "sites": [["Au", "8c", 0.25, 0.25, 0.25], ["Hf", "4a", 0, 0, 0], ["Al", "4b", 0.5, 0.5, 0.5]], "relaxed_in": "r²SCAN", "starting_structure": "a calculated one from the Materials Project", "slab": {"atoms": 16, "thickness_A": 15.2, "surface_cell": {"a": 4.65, "b": 4.65, "gamma": 120.0}}}, "ground_state": {"method": "r²SCAN", "program": "dft", "energy_above_hull_meV_per_atom": 51, "magnetic_order": "none"}, "notes_on_the_results": {"notes": ["Another cut of this face, which the learned potential puts about as low or lower, wasn't calculated to the end or failed a check."]}, "run_times": {"this_property": ["The learned potential PET-OMat, first guess at the structure, which DFT may not use (4 atoms): 7 s on 4 vCPUs (AMD EPYC).", "The learned potential PET-OMat, screening and relaxations of candidate slabs, 4 runs (at most 112 atoms): from 26 s (1 face) to 2.1 min (8 faces) on 16 vCPUs (AMD EPYC), summing to 3.9 min.", "r²SCAN relaxation in a fixed cell, 5 runs (cell with vacuum): from 18 s (16 atoms, 64 k-points, 6 steps) to 53 s (32 atoms, 40 k-points, 6 steps) on 16 vCPUs (AMD EPYC), summing to 2.9 min.", "r²SCAN single point, 6 runs: from 11 s (16 atoms, 144 k-points, cell with vacuum) to 48 s (32 atoms, 84 k-points, cell with vacuum) on 16 vCPUs (AMD EPYC), summing to 3.0 min.", "r²SCAN single point, 3 runs (4 atoms): from 32 s (2,592 k-points) to 52 s (3,024 k-points) on 4 vCPUs (AMD EPYC), summing to 2.0 min.", "Together these used 2.8 vCPU-hours.", "These runs were for 5 cuts of its faces together."]}}